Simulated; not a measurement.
{"formula": "BaPd2As2", "space_group": "I4/mmm", "property": "Bader charges", "method": {"name": "r²SCAN, with Bader's analysis of the density", "program": "our DFT code", "known_error": "In our tests on over 100 crystals, our DFT code's and VASP's mean charges of an element differed by 0.01 e in the median, and by about 0.3 e at most, in perchlorates, where our DFT code's match a calculation with all the electrons."}, "notes": ["A Bader charge is not an oxidation state: in a salt it's usually smaller, and in an alloy it also counts how the atoms share the space.", "Our own script averages the atoms' charges, and gives any maximum of the density on a bond between two like atoms of a non-metal or metalloid to those atoms.", "Electrons between the atoms, as in an electride, count as an atom's unless the density has a maximum there."], "caution": "The crystal's structure or ground state is in some doubt; see the notes after the results.", "structure": {"cell": {"a": 4.5, "c": 10.506}, "sites": [["Ba", "2a", 0, 0, 0], ["Pd", "4d", 0, 0.5, 0.25], ["As", "4e", 0, 0, 0.37]], "relaxed_in": "r²SCAN", "starting_structure": "a calculated one from the Materials Project"}, "values": {"mean_charges_e": {"Ba": 1.3, "Pd": -0.27, "As": -0.38}, "mean_basin_volumes_Å3": {"Ba": 24.5, "Pd": 19.5, "As": 21.5}}, "ground_state": {"method": "r²SCAN", "program": "our DFT code", "energy_above_hull_meV_per_atom": 25, "magnetic_order": "none"}, "notes_on_the_results": {"notes": ["The remaining notes are on the crystal's structure and ground state.", "The crystal lies 25 meV per atom above another structure of this formula, one from the Materials Project in space group I4/mmm too but with its atoms arranged differently."]}, "run_times": {"this_property": ["Our DFT code, r²SCAN single point with Bader charges (5 atoms, 864 k-points): 17 s on 4 vCPUs (AMD EPYC)."]}}